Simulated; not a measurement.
{"material": "amorphous As₇S₇₃Te₂₀", "nominal_atomic_percent": {"As": 7.0, "S": 73.0, "Te": 20.0}, "how_its_cells_were_made": "A learned potential (a NEP) cooled 6 melts of about 100 atoms (starting temperature 1200 K) at 0.7 K/ps, under 0.3 GPa, and another, PET-MAD, annealed them. VASP, in r²SCAN+rVV10 without spin, then relaxed each glass's atoms and volume at 0 K. The melts were cooled under a load, which was chosen to bring six trial glasses near their measured densities. So fast a quench leaves more disorder than a real glass has, and the composition may really crystallise or unmix.", "cell": "Number 4 of 5. One cell's values scatter about the glass's.", "atoms_in_the_cell": {"As": 6, "S": 72, "Te": 20}, "structure": {"method": "A learned potential's quench, last relaxed in r²SCAN+rVV10 by our DFT code.", "cubic_cell_side_angstrom": 14.072, "positions_angstrom": {"As": [[0.48, 10.49, 3.04], [13.72, 12.15, 11.03], [6.03, 11.16, 6.37], [0.96, 7.77, 11.17], [3.37, 12.32, 3.7], [11.4, 0.56, 10.61]], "S": [[6.41, 5.82, 11.04], [0.17, 4.44, 10.8], [2.69, 10.17, 3.51], [8.75, 6.15, 4.92], [7.36, 9.42, 5.64], [3.94, 10.29, 6.7], [7.47, 5.02, 7.68], [13.67, 0.25, 10.41], [7.1, 8.18, 0.62], [6.15, 9.11, 11.49], [2.14, 5.38, 8.37], [2.25, 13.02, 5.6], [8.66, 6.5, 8.5], [7.88, 0.46, 10.58], [5.97, 10.73, 12.8], [9.09, 8.98, 0.43], [0.61, 11.29, 9.11], [2.59, 10.77, 11.85], [2.07, 1.45, 2.5], [10.16, 11.69, 10.21], [9.51, 11.8, 8.23], [13.8, 1.89, 6.36], [1.57, 8.44, 7.31], [4.69, 0.79, 6.85], [8.0, 2.29, 9.64], [0.28, 8.49, 1.93], [0.21, 3.77, 5.76], [4.92, 6.99, 8.11], [1.99, 3.94, 4.79], [8.65, 12.52, 13.32], [0.39, 4.39, 8.7], [2.99, 0.82, 5.54], [5.51, 12.13, 4.38], [11.18, 1.27, 12.76], [12.54, 11.45, 6.07], [0.48, 11.45, 0.94], [9.66, 2.13, 8.42], [1.69, 12.65, 11.94], [6.72, 13.41, 9.3], [10.26, 5.65, 9.35], [6.93, 8.92, 3.73], [11.07, 2.96, 2.0], [9.59, 5.05, 11.34], [4.22, 0.85, 10.97], [10.63, 8.77, 6.59], [13.99, 13.41, 1.13], [8.23, 6.46, 11.79], [5.93, 2.22, 13.73], [3.2, 4.88, 12.08], [13.96, 9.33, 12.45], [11.24, 10.11, 5.2], [0.77, 3.58, 13.83], [2.6, 3.15, 13.05], [6.23, 9.89, 9.61], [8.45, 4.43, 5.95], [0.53, 7.06, 3.36], [1.7, 0.41, 0.83], [5.18, 2.69, 6.72], [9.55, 9.89, 10.98], [11.07, 8.5, 10.99], [7.48, 3.06, 2.9], [13.36, 6.22, 11.26], [11.31, 2.59, 9.59], [4.91, 13.15, 10.31], [12.06, 8.63, 12.82], [7.34, 6.32, 1.36], [11.09, 2.84, 4.05], [3.87, 6.78, 2.88], [10.71, 6.07, 0.62], [6.7, 1.38, 3.75], [5.5, 0.07, 13.94], [12.05, 4.7, 1.17]], "Te": [[3.83, 10.39, 13.87], [10.4, 8.07, 2.19], [8.45, 0.17, 5.06], [12.39, 6.2, 4.03], [1.09, 3.79, 2.33], [14.0, 8.97, 8.87], [3.88, 4.65, 1.82], [11.08, 13.21, 7.0], [10.93, 13.1, 13.65], [12.16, 6.84, 6.64], [8.07, 2.6, 0.55], [10.1, 13.45, 3.01], [4.16, 6.75, 5.73], [7.22, 13.18, 1.15], [6.42, 6.43, 3.9], [4.07, 3.81, 8.86], [2.47, 1.71, 9.46], [3.96, 9.11, 8.79], [12.39, 0.78, 4.44], [5.2, 5.63, 13.31]]}}, "density": {"method": "The volume that VASP's r²SCAN+rVV10 gave after the learned potential's quench.", "known_error": "It was about 4% under the measured density in 32 chalcogenide glasses and films.", "g_per_cm3": 3.16}, "thermal_conductivity": {"method": "Calculated by the harmonic theory of Allen and Feldman, in r²SCAN+rVV10 without spin, by our plane-wave PAW DFT code. That relaxed the cell's atoms again at its volume, to 0.003 eV/Å, and found its force constants by perturbation theory, at 300 eV and Γ. They were interpolated to 4×4×4 wavevectors. The long-ranged forces of the Born charges are left out in this cell, where the filled and empty levels at that k-point, which may be a defect's, lie within 0.5 eV, and the levels there are smeared by 0.05 eV. A mode's diffusivity sums its couplings to the others by the heat flux, and we gave that sum's delta function a Gaussian's standard deviation of 0.51 meV, which is four spacings of the lower half of the modes. The modes have Bose–Einstein statistics, and the structure is frozen at every temperature. Anharmonicity, the long free paths of sound waves, any electrons' heat and a film's interfaces are left out.", "known_error": "It usually reads low, and it failed its check on changes. For about 35 chalcogenide glasses and films at room temperature, it gave a median of about 0.75 of the measured value, and 0.6 to 1.15 for eight in ten. Most bulk selenides read about 0.7, as did Ge₂Sb₂Te₅, the best-measured film, while one laboratory's films and two Te-rich glasses mostly read high. It followed the changes among bulk Ge–Ga–Se glasses, but among like tellurides it did worse than assuming none. Other temperatures are unchecked, and many such glasses soften or crystallise below 600 K.", "at_300_k_w_per_m_k": 0.149, "along_x_y_and_z_at_300_k_w_per_m_k": [0.144, 0.152, 0.151], "by_temperature_w_per_m_k": {"100 K": 0.135, "150 K": 0.143, "200 K": 0.147, "250 K": 0.148, "300 K": 0.149, "400 K": 0.15, "500 K": 0.151, "600 K": 0.151}}, "notes_on_the_results": {"remarks": ["One melt gave no relaxation. The relaxation stalled."]}, "run_times": ["r²SCAN+rVV10 relaxation, perturbation theory and Allen–Feldman sums in our DFT code (98 atoms): 482 s on 16 vCPUs (AMD EPYC)."]}